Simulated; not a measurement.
{"property": "formation energy and charge levels of a defect in a 2D semiconductor or insulator", "host": "monolayer MoTe₂ (2H)", "formula": "MoTe2", "defect": "an interstitial of Cu inside the layer", "symbol": "Cu_i", "series": ["Interstitials in monolayer MoTe₂, with what is put in changing", "Monolayers with Cu as an interstitial, with the host changing"], "method": "Plane-wave PAW DFT in our DFT code, on a free-standing monolayer that repeats only in its plane, with no symmetry and no vibrations. r²SCAN+rVV10 made 96 rough relaxations in a cell of 36 sites at one k-point, from different sites, remade bonds, random moves and net spins, and from the lowest neutral shapes among 120 relaxations in the learned potential PET-MAD and in another. r²SCAN+rVV10 relaxed the lowest few at each charge in the main cell of 108 sites at Γ, and HSE06, which has no dispersion here, relaxed the lowest few of those, and each charge's shape at the next. r²SCAN+rVV10 also tried HSE06's lowest. rev-vdW-DF2 relaxed only r²SCAN+rVV10's lowest, or failing that HSE06's. Each of these three functionals has its own lattice, which is held. Forces were brought under 0.025 eV/Å. The charges from −2 to +2 were tried. The screened hybrid is a single point on HSE06's structure. It is r²SCAN with a share of exact exchange that follows the sheet's calculated screening, from 5% at short range to 100% at long range. Spin–orbit coupling is only in the values that name it, which are single points with any moment along the normal. Each listed charge's lowest state in the main cell was tested by our DFT code's search for lower electronic states. A charged cell is corrected to a lone defect by our own form of the dielectric-slab correction (after Komsa and others, Phys. Rev. X 4, 031044), with r²SCAN+rVV10's static polarisabilities and the far atoms' potentials.", "lab_check_and_known_error": "This kind missed its lab check for levels, sites and ionisation energies, and passed it for the type of doping. The levels were measured by tunnelling in Mo and W dichalcogenides on substrates, while these sheets are free, and are themselves uncertain by 0.1 to 0.35 eV. With spin–orbit shifts added, HSE06's one-electron levels missed 21 measured depths by 0.30 eV on average (14% of the gap, against a mark of 10%), mostly by being shallower, and ordered 87% of clearly different pairs rightly. Its charge transition levels missed 12 by 0.29 eV (15%), the screened hybrid's by 0.27 (14%), and both ordered only 55% rightly. HSE06 had the measured type of doping in 24 of 26 cases, and the site, shape or spin in 10 of 14, some of them measured on thicker crystals, and two hosts' ionisation energies missed by 3% on average. Before doubtful measurements were set aside those were 25 of 29, 10 of 15 and, for three hosts, 6%. No formation energy was checked against a measurement. In r²SCAN+rVV10, and mostly in Mo and W dichalcogenides, a cell about twice as large moved formation energies and levels by 0.02 eV on average (under 1% of the mean energy or gap), though a shallow carrier's can move by 0.2. In that functional VASP repeated 49 formation energies to 0.02 eV on average (0.7% of their mean size), and 99 levels to under 0.01 eV (0.3% of the gap). In 59 cases from across this kind, a search with three times the starts found an HSE06 state that was over 0.1 eV lower (4% of a typical gap) at 10 of 195 charges, by up to 0.85 eV, though at none in a Mo or W dichalcogenide.", "definitions": "A defect counts as named while its guests stay near their sites and no other atom leaves its own by most of a bond. Other defects of the same atoms, such as swaps, weren't searched in full. Charge transition levels are thermodynamic, between the lowest shapes and spins found at each charge, and include the weakly screened energy of charging a sheet in vacuum. Of the band gaps, only the screened hybrid's and G₀W₀'s have that energy too, so a level just beyond another method's edge (a negative depth) can be inside a free sheet's gap. The screened hybrid's depths can be a few tenths of an eV too large, as its gap is mostly wider than G₀W₀'s and lacks spin–orbit coupling. A substrate or a dielectric would narrow the gap, and make donors and acceptors shallower. A carrier spreads over the cell if its mean weight on the outer half of the atoms is over 60% of that on all. A charge that is only such a carrier isn't counted, and a method that doesn't hold a charge has no value for its levels. A defect that is positive at mid-gap acts as a donor, and one that is negative as an acceptor, while a neutral one may still be a deep trap. There two charges are given where a level lies within 0.1 eV, and a neutral defect's spread carrier counts as given up. The screening length is 2π times the in-plane polarisability. One-electron levels are Kohn–Sham eigenvalues above that method's valence band, aligned by the far atoms with no charge correction. They're among the ten bands on either side of the last filled one, less those that spread over the cell. Without spin or spin–orbit coupling each holds two electrons. HSE06's solid reservoirs have r²SCAN+rVV10's cells, which are scaled to its own minimum unless they hold layers, chains or molecules. In a limit that is rich in one of the host's elements, the monolayer sets the other's, and no further compound is considered. A method in which the monolayer is unstable against its elements has no such limits. Heights count from the bent sheet, and nearest atoms are in Å from the defect's middle, with z along the normal. Moments are Hirshfeld's. A small v is a vacancy.", "notes": ["In r²SCAN+rVV10 the level to the charge +2 lies well inside the valence band, and isn't listed.", "In HSE06 the level to the charge -2 lies well inside the conduction band, and isn't listed."], "host_values": {"lattice_constants_Å": {"HSE06": [3.512], "r²SCAN+rVV10": [3.54], "rev-vdW-DF2": [3.538]}, "bonds_in_HSE06_Å": {"Mo–Te": [2.7]}, "band_gap_eV": {"HSE06": 1.57, "screened hybrid": 1.9, "r²SCAN+rVV10": 1.17, "rev-vdW-DF2": 1.11, "r²SCAN+rVV10 with spin–orbit coupling": 1.04, "G₀W₀ from r²SCAN, on HSE06's structure": 1.67}, "valence_band_from_the_vacuum_eV": {"HSE06": -5.22, "screened hybrid": -5.4, "r²SCAN+rVV10": -5.08, "rev-vdW-DF2": -5.08, "r²SCAN+rVV10 with spin–orbit coupling": -4.95}, "static_screening_length_in_r²SCAN+rVV10_Å": 67.6, "carriers_trapped_by_the_perfect_sheet": {"about": "In the same cells and methods, the sheet with no defect was searched for a pair of holes or of electrons that traps itself, from joined atoms and broken bonds, and in HSE06 for a single carrier, from a few distortions. A positive depth means that they are lower trapped than in the band, and a negative one that the state is metastable. No barrier to trapping was calculated, and none of this was checked against a measurement.", "states": [{"carriers": "an electron", "structure_in_HSE06": "No bond is made or broken. The largest moment is 0.78 μB, on Mo.", "transition": "(0/-1)", "below_the_conduction_band_eV": {"HSE06": -0.06, "screened hybrid": 0.02}}, {"carriers": "two electrons", "structure_in_HSE06": "No bond is made or broken. The largest moment is 0.80 μB, on Mo.", "transition": "(0/-2)", "below_the_conduction_band_eV": {"HSE06": -0.33, "screened hybrid": -0.24}}]}, "formation_energy_eV_per_formula_unit": {"HSE06": -1.0, "r²SCAN+rVV10": -0.66, "rev-vdW-DF2": -0.53}}, "formation_energy_when_neutral_eV": {"from fcc Cu": {"HSE06": 2.06, "r²SCAN+rVV10": 1.96, "rev-vdW-DF2": 1.98}}, "energy_released_as_the_free_neutral_atom_joins_the_sheet_eV": {"HSE06": 1.02, "r²SCAN+rVV10": 2.17, "rev-vdW-DF2": 1.62}, "charge_with_the_Fermi_level_at_mid_gap": {"HSE06": "0", "screened hybrid": "0", "r²SCAN+rVV10": "0", "rev-vdW-DF2": "0"}, "charges_stable_within_the_gap": {"HSE06": [1, 0, -1], "screened hybrid": [1, 0, -1]}, "charge_transition_levels": [{"transition": "(+1/0)", "from_the_vacuum_eV": {"HSE06": -4.7, "screened hybrid": -4.62, "r²SCAN+rVV10": -4.66, "rev-vdW-DF2": -4.64, "r²SCAN+rVV10 with spin–orbit coupling": -4.65}, "above_the_valence_band_eV": {"HSE06": 0.51, "screened hybrid": 0.78, "r²SCAN+rVV10": 0.41, "rev-vdW-DF2": 0.44, "r²SCAN+rVV10 with spin–orbit coupling": 0.3}, "below_the_conduction_band_eV": {"HSE06": 1.06, "screened hybrid": 1.13, "r²SCAN+rVV10": 0.76, "rev-vdW-DF2": 0.67, "r²SCAN+rVV10 with spin–orbit coupling": 0.74}}, {"transition": "(0/-1)", "from_the_vacuum_eV": {"HSE06": -4.08, "screened hybrid": -4.04, "r²SCAN+rVV10": -4.08, "rev-vdW-DF2": -4.06, "r²SCAN+rVV10 with spin–orbit coupling": -4.06}, "above_the_valence_band_eV": {"HSE06": 1.13, "screened hybrid": 1.36, "r²SCAN+rVV10": 0.99, "rev-vdW-DF2": 1.02, "r²SCAN+rVV10 with spin–orbit coupling": 0.88}, "below_the_conduction_band_eV": {"HSE06": 0.44, "screened hybrid": 0.54, "r²SCAN+rVV10": 0.18, "rev-vdW-DF2": 0.09, "r²SCAN+rVV10 with spin–orbit coupling": 0.16}}], "agreement_of_the_methods": "HSE06, r²SCAN+rVV10 and rev-vdW-DF2 agree on the sign of the formation energy from the elements, and span 0.10 eV, or 5% of the largest. HSE06, screened hybrid, r²SCAN+rVV10 and rev-vdW-DF2 agree on its charge at mid-gap. From the vacuum, the 4 functionals' (+1/0) levels span 0.08 eV, or 5% of HSE06's gap. From the vacuum, the 4 functionals' (0/-1) levels span 0.04 eV, or 3% of HSE06's gap.", "states": [{"charge": 1, "method": "HSE06", "net_spin_μB": 0, "structure": "One Cu lies 1.01 Å from the sheet's middle plane, in a hollow, with 3 Mo at 2.43 Å and 3 Te at 2.44 Å. The sheet bends by 0.1 Å across the cell.", "Bader_charges_e": ["Cu -0.20"], "one_electron_levels_in_the_gap_eV": {"HSE06": ["1.19 (×2): empty, 73% on Mo, 23% on Te, 5% on Cu"], "r²SCAN+rVV10 with spin–orbit coupling": ["0.66 (×2): empty", "0.71 (×2): empty"]}, "charge_correction_eV": 0.65, "nearest_atoms": ["Cu 0.00 0.00 -1.15", "Mo 1.93 -1.12 -0.20", "Mo 0.00 2.23 -0.19", "Mo -1.93 -1.12 -0.19", "Te 1.98 1.14 -2.02", "Te 0.00 -2.28 -2.02", "Te -1.98 1.14 -2.02", "Te 1.74 1.00 1.54", "Te 0.00 -2.01 1.54", "Te -1.74 1.00 1.54"]}, {"charge": 0, "method": "HSE06", "net_spin_μB": 1, "structure": "One Cu lies 0.81 Å from the sheet's middle plane, in a hollow, with 6 Te at 2.44, 2.46 (×2), 3.14 and 3.21 (×2) Å and 3 Mo at 2.45 Å.", "largest_moments_μB": ["Mo 0.65", "Mo 0.62", "Mo -0.22", "Mo 0.12", "Mo -0.10", "Mo 0.10", "Mo -0.09"], "Bader_charges_e": ["Cu -0.14"], "one_electron_levels_in_the_gap_eV": {"HSE06": ["0.41: up, filled, 66% on Mo, 27% on Te, 7% on Cu", "1.22: up, empty, 73% on Mo, 22% on Te, 5% on Cu", "0.06: down, filled, 65% on Mo, 30% on Te", "1.29: down, empty, 71% on Mo, 24% on Te, 5% on Cu", "1.46: down, empty, 75% on Mo, 22% on Te"], "r²SCAN+rVV10 with spin–orbit coupling": ["0.45: filled", "0.72: empty", "0.81: empty", "0.94: empty"]}, "nearest_atoms": ["Cu 0.00 0.00 -0.93", "Te 0.01 -2.20 -1.97", "Mo 2.04 -1.11 -0.15", "Mo -2.03 -1.12 -0.15", "Mo 0.01 2.32 -0.15", "Te -1.92 1.16 -1.95", "Te 1.92 1.16 -1.95", "Te 0.01 -1.95 1.54", "Te -1.73 1.03 1.57", "Te 1.75 1.04 1.57"]}, {"charge": -1, "method": "HSE06", "net_spin_μB": 2, "structure": "One Cu lies 0.73 Å from the sheet's middle plane, in a hollow, with 3 Mo at 2.46 Å and 6 Te at 2.46 (×3) and 3.12 (×3) Å.", "largest_moments_μB": ["Mo 0.64", "Mo 0.64", "Mo 0.64", "Mo 0.22", "Mo 0.22", "Mo 0.22", "Mo -0.13"], "Bader_charges_e": ["Cu -0.12"], "one_electron_levels_in_the_gap_eV": {"HSE06": ["0.55 (×2): up, filled, 68% on Mo, 25% on Te, 7% on Cu", "0.40: down, filled, 59% on Mo, 35% on Te, 7% on Cu"], "r²SCAN+rVV10 with spin–orbit coupling": ["0.17: filled", "0.50: filled", "0.56: filled", "1.03: empty"]}, "charge_correction_eV": 0.64, "nearest_atoms": ["Cu 0.00 0.00 0.84", "Te 1.91 1.10 1.93", "Te 0.00 -2.20 1.93", "Te -1.91 1.10 1.93", "Mo 2.04 -1.18 0.14", "Mo 0.00 2.36 0.14", "Mo -2.04 -1.18 0.14", "Te 1.72 0.99 -1.56", "Te 0.00 -1.99 -1.56", "Te -1.72 0.99 -1.56"], "next_states_found": [{"higher_by_eV": {"HSE06": 0.09}, "net_spin_μB": 0, "structure": "One Cu lies 0.70 Å from the sheet's middle plane, in a hollow, with 3 Mo at 2.46 Å and 6 Te at 2.46 (×3), 3.09 (×2) and 3.11 Å. Its moments are opposed (a broken-symmetry state), so this isn't a true gap between multiplets."}, {"higher_by_eV": {"HSE06": 0.36}, "net_spin_μB": 0, "structure": "One Mo lies in the sheet's middle plane, in a hollow, with 2 Mo at 2.58 and 2.60 Å, 6 Te at 2.67 (×2), 2.70 (×2) and 2.83 (×2) Å and 1 Cu at 2.68 Å. One Cu lies in the sheet's middle plane, in a hollow, with 6 Te at 2.59 (×2), 2.62 (×2) and 3.18 (×2) Å and 3 Mo at 2.59, 2.68 and 2.70 Å. A site of Mo is empty, and around it Te–Te is 3.57 (×3), 3.67 (×2), 3.75 (×2) and 3.81 (×2) Å, against 3.51 and 3.57 Å in the perfect sheet."}]}], "lowest_neutral_shapes_of_the_search": [{"method": "r²SCAN+rVV10, roughly, in the small cell", "above_the_lowest_eV": 0.0, "net_spin_μB": 1, "structure": "One Cu lies 0.74 Å from the sheet's middle plane, in a hollow, with 3 Mo at 2.44 Å and 5 Te at 2.45 (×2), 2.48 and 3.14 (×2) Å."}, {"method": "r²SCAN+rVV10, roughly, in the small cell", "above_the_lowest_eV": 0.48, "net_spin_μB": 1, "structure": "One Mo lies in the sheet's middle plane, in a hollow, with 2 Mo at 2.59 Å, 1 Cu at 2.68 Å and 6 Te at 2.70 (×4) and 2.85 (×2) Å. One Cu lies 1.36 Å sideways from a site of Mo, with 6 Te at 2.59 (×2), 2.63 (×2) and 3.21 (×2) Å and 3 Mo at 2.60, 2.68 and 2.71 Å. From it, that site's other neighbours are 2 Te at 3.97 Å."}], "run_times": ["r²SCAN+rVV10 single point in our DFT code (36 atoms): 14 s on 4 vCPUs (AMD EPYC).", "r²SCAN+rVV10 rough relaxations of the search, up to eight in turn, in our DFT code, 19 runs (37 atoms): 85 to 2,178 s each on 4 vCPUs (AMD EPYC, Intel Xeon).", "relaxations with a learned potential, and not DFT (37 atoms): 9 s on one shared H100.", "relaxations with the learned potential PET-MAD, and not DFT (37 atoms): 50 s on 16 vCPUs (Intel Xeon).", "r²SCAN+rVV10 single point in our DFT code, 6 runs (108 to 109 atoms): 43 to 222 s each on 16 vCPUs (AMD EPYC).", "r²SCAN+rVV10 relaxation in our DFT code, 14 runs (109 atoms): 103 to 435 s each on 16 vCPUs (AMD EPYC, Intel Xeon).", "HSE06 single point in our DFT code (108 atoms): 14 s on one H100.", "HSE06 relaxation in our DFT code, 13 runs (109 atoms): 14 to 52 s each on one H200.", "HSE06 search for a lower electronic state in our DFT code, 4 runs (109 atoms): 55 to 76 s each on one H200.", "r²SCAN+rVV10 search for a lower electronic state in our DFT code, 5 runs (109 atoms): 473 to 2,321 s each on 16 vCPUs (AMD EPYC, Intel Xeon).", "screened hybrid single point in our DFT code (108 atoms): 31 s on one H200.", "screened hybrid single point with a search for a lower electronic state in our DFT code, 4 runs (109 atoms): 49 to 180 s each on one H200.", "rev-vdW-DF2 single point in our DFT code (108 atoms): 26 s on 16 vCPUs (AMD EPYC).", "rev-vdW-DF2 relaxation with a search for a lower electronic state in our DFT code, 4 runs (109 atoms): 108 to 407 s each on 16 vCPUs (AMD EPYC).", "r²SCAN+rVV10 spin–orbit single point in our DFT code (108 atoms): 15 s on one H200.", "r²SCAN+rVV10 spin–orbit single point with a search for a lower electronic state in our DFT code, 4 runs (109 atoms): 25 to 66 s each on one H200.", "HSE06 search for a lower electronic state in our DFT code (109 atoms): 3,486 s on 32 vCPUs (Intel Xeon)."]}